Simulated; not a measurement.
{"formula": "Mg5ZnAl2", "space_group": "Cmcm", "property": "electric field gradients and quadrupole couplings", "method": {"name": "r²SCAN", "program": "dft", "known_error": "In our tests on 74 crystals, 83 quadrupole couplings of various elements lay typically 10% from the measured ones, and within 25% four times in five, though small ones can be far off."}, "notes": ["The gradients are for atoms at rest. Vzz is the tensor's principal value of largest size. A coupling is the size of eQVzz/h, for the isotope's tabulated quadrupole moment Q (Stone, IAEA, INDC(NDS)-0833, 2021). A site's number counts its element's sites in the structure's order."], "caution": "Some of these results are doubtful; see the notes after them.", "values": {"sites": {"Mg1": {"Vzz_1e21_V_per_m2": 0.6, "asymmetry": 0.63, "isotope": "25Mg", "quadrupole_coupling_size_MHz": 2.91, "highest_NQR_line_MHz": 0.818}, "Mg2": {"Vzz_1e21_V_per_m2": 0.36, "asymmetry": 0.63, "isotope": "25Mg", "quadrupole_coupling_size_MHz": 1.72, "highest_NQR_line_MHz": 0.484}, "Mg3": {"Vzz_1e21_V_per_m2": -0.15, "asymmetry": 0.4, "isotope": "25Mg", "quadrupole_coupling_size_MHz": 0.701, "highest_NQR_line_MHz": 0.204}, "Zn": {"Vzz_1e21_V_per_m2": 2.27, "asymmetry": 0.06, "isotope": "67Zn", "quadrupole_coupling_size_MHz": 6.7, "highest_NQR_line_MHz": 2.01}, "Al": {"Vzz_1e21_V_per_m2": -0.69, "asymmetry": 0.77, "Vzz_axis": "at 39° to its shortest bond (to Zn)", "isotope": "27Al", "quadrupole_coupling_size_MHz": 2.45, "highest_NQR_line_MHz": 0.672}}}, "structure": {"cell": {"a": 3.139, "b": 10.597, "c": 19.102}, "sites": [["Mg", "4c", 0, 0.015, 0.25], ["Mg", "8f", 0, 0.1338, 0.0298], ["Mg", "8f", 0, 0.4141, 0.1125], ["Zn", "4c", 0, 0.2959, 0.25], ["Al", "8f", 0, 0.3146, 0.6561]], "relaxed_in": "r²SCAN", "starting_structure": "a calculated one from the Alexandria database"}, "ground_state": {"method": "r²SCAN", "program": "dft", "energy_above_hull_meV_per_atom": 67, "magnetic_order": "none"}, "notes_on_the_results": {"notes": ["At Al, a coarser mesh of k-points changes the gradient by 10%.", "By Löwdin's projections, Al's p orbital along the axis of Vzz holds 1.17 electrons, and the two across it 1.02 each on average. These counts move charge from anions to cations, so they compare only between sites with like neighbours, and to about 0.03 electron. In our tests an imbalance of under 0.2 electron followed the gradient poorly.", "At Mg1, Mg2, Mg3 and Zn, a coarser mesh of k-points may change the gradient by up to a quarter, or by 0.04 × 10²¹ V/m² where it is small."]}, "run_times": {"this_property": ["r²SCAN single point with electric field gradients, 2 runs (16 atoms): 11 s (320 k-points) and 18 s (588 k-points) on 16 vCPUs (AMD EPYC).", "r²SCAN single point (16 atoms, 320 k-points): 14 s on 16 vCPUs (AMD EPYC).", "Together these used 11 vCPU-minutes."]}}